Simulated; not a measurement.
{"material": "HfO2 with La on 12.5% of the cation sites and compensating vacancies on 3.12% of the O sites, with the dopants filling adjacent cation planes in turn, normal to the polar phase's a axis, stress-free", "series": ["HfO2 with 4 La on cation sites and 2 anion vacancies, in a cell of 32 formula units, stress-free: the dopants' arrangement changes", "HfO2 with 4 X on cation sites and 2 anion vacancies, in a cell of 32 formula units, with the dopants filling adjacent cation planes in turn, normal to the polar phase's a axis, stress-free: the element X changes"], "method": "Plane-wave PAW DFT in our DFT code, with static nuclei, in a neutral periodic cell of 32 formula units, Hf28La4O62. Structures were searched with the learned potential PET-MAD, which also proposed the steps, and relaxed on r²SCAN+rVV10's forces at the k-point (¼, ¼, ¼). Values in r²SCAN, PBEsol and LDA are each relaxed again in that functional, on its own lattice, and HSE06's are single points on the r²SCAN+rVV10 structures. Energies, gaps and charges are taken on four k-points that include Γ, after a search for lower electronic states, which also tries spin in the main method, and in the others if the gap is narrow. A gap is between the last filled and the first empty level there, a defect's included. The smooth cutoff is centred at 570 eV, or 510 eV in HSE06. The cell's edges are free and its angles held, but for the monoclinic phase's own. The polar phase's long axis is a, its polar and spacer layers alternate along b, and its polar axis is c. Space groups are those of the pure oxides. Each phase was tested for a plateau by relaxing its atoms further, towards 0.001 eV/Å, and then its cell if they moved, and any fall of over 0.5 meV per formula unit was kept. Coordinations are Hoppe's effective ones, with their weighted bond lengths. PET-MAD tried each compensating vacancy or guest anion on each site in turn, separately in each stress-free phase. With several such vacancies that reaches only a few of their arrangements, so a phase's lowest one may lie several to tens of meV per formula unit under the one that is given. The search for the tetragonal phase leans against forms in which Hf and Zr lose their eighth bond, and of two searches for a sevenfold phase, one that keeps it whole is preferred to one that half collapses. Two cells' levels are lined up by the mean electrostatic potential at their O atoms. There is no vibrational, surface or interface energy.", "known_errors": ["The checks against measurements give mean differences, for r²SCAN+rVV10 unless another method is named. Our marks were set beforehand. A value's is in brackets, and changes between compositions or stresses have to be within 50% of their size, with 80% going the right way.", "The polar phase's lattice constants, against measured ones of HfO2 with Ce, Y or Zr and of ZrO2: 0.6% off on 16 values (mark 1%). This met our marks.", "The HSE06 gap, against a film of Hf0.5Zr0.5O2: 6% too high on 1 value (mark 10%). This met our marks.", "The tetragonal phase's energy over the monoclinic's at 0 K, against the heats of that change in hot HfO2 and ZrO2: 28% too high on 2 values (mark 30%); the change is 98% off. This missed our marks.", "Whether the dopants with which one lab found a high remanent polarisation (Y, La, Sr, Ba, Nd, Sm and Er) favour polar over monoclinic HfO2, at 6.25%, more than those with a low one (Al, Ga, In, Mg, Co and Ni): 42 of 42 pairs go the right way. This met our marks. The order within either group wasn't tested.", "Which way HfO2's phases move with more Y, Sr, Ba, Mg or Ce, against experiment: 5 of 6 go the right way. This met our marks. The wrong one is Mg's.", "Other dopants weren't checked, nor the effects of vacancies or strain.", "VASP's r²SCAN+rVV10 differs by 6% on 23 energies (of 36 meV per formula unit on average).", "In undoped crystals, on 33 energies (of 47 meV per formula unit on average), the differences from the RPA are 6% for r²SCAN+rVV10, 33% for r²SCAN, 13% for PBEsol, 35% for LDA and 50% for HSE06.", "A doped cell's stress-free phases are searched twice, the second time harder. So a lower form may remain.", "Another quasi-random arrangement of the dopants changed 84 energies between phases by 24% on average, and 28 meV per formula unit at most."], "doubts": ["Some of these results are doubtful; see the notes after them."], "energy_over_the_polar_phase_meV_per_formula_unit": {"monoclinic (P2₁/c)": {"r²SCAN+rVV10": -22.0, "r²SCAN": -36.1, "PBEsol": -32.8, "LDA": -22.3, "HSE06": -41.4, "methods_agree_on_the_sign": "yes"}, "antipolar orthorhombic (Pbca)": {"r²SCAN+rVV10": -25.6, "r²SCAN": -22.9, "PBEsol": -18.8, "LDA": -18.3, "HSE06": -17.8, "methods_agree_on_the_sign": "yes"}, "tetragonal (P4₂/nmc)": {"r²SCAN+rVV10": -36.8, "PBEsol": -33.4, "LDA": -41.3, "HSE06": -34.1, "methods_agree_on_the_sign": "yes among these, but there is no value in r²SCAN"}}, "lowest_of_these": {"r²SCAN+rVV10": "tetragonal", "r²SCAN": "monoclinic", "PBEsol": "tetragonal or monoclinic (within 2 meV)", "LDA": "tetragonal", "HSE06": "monoclinic"}, "changes": {"from": "HfO2 with La on 12.5% of the cation sites and compensating vacancies on 3.12% of the O sites, stress-free", "the polar phase's own energy, in meV per formula unit": {"r²SCAN+rVV10": -6.5, "r²SCAN": -6.3, "PBEsol": -5.4, "LDA": -5.0, "HSE06": -7.7, "methods_agree_on_the_sign": "yes"}, "the monoclinic (P2₁/c) phase's energy over the polar phase's, in meV per formula unit": {"r²SCAN+rVV10": -19.5, "PBEsol": -15.4, "LDA": -19.4, "HSE06": -12.0, "methods_agree_on_the_sign": "yes"}, "the antipolar orthorhombic (Pbca) phase's energy over the polar phase's, in meV per formula unit": {"r²SCAN+rVV10": -21.6, "r²SCAN": -22.2, "PBEsol": -17.3, "LDA": -15.2, "HSE06": -20.5, "methods_agree_on_the_sign": "yes"}, "the tetragonal (P4₂/nmc) phase's energy over the polar phase's, in meV per formula unit": {"methods_agree_on_the_sign": "yes among these, but there is no value in r²SCAN", "note": "In the other case the tetragonal cell has lost many of its eighth bonds, and the tetragonal cell is closer to cubic than to tetragonal."}, "the polar phase's gap, in eV": {"r²SCAN+rVV10": -0.3, "r²SCAN": -0.29, "PBEsol": -0.22, "LDA": -0.19, "HSE06": -0.3, "methods_agree_on_the_sign": "yes"}, "the polar phase's last filled and first empty levels, in eV": {"HSE06": [-0.09, -0.39]}}, "phases": {"polar orthorhombic (Pca2₁)": {"search": "PET-MAD relaxed 235 starts, of which 197 kept this phase, and r²SCAN+rVV10 refined 16.", "r²SCAN+rVV10": {"a_b_c_A": [5.283, 5.108, 5.115], "volume_per_cation_site_A3": 34.51, "by_element": {"La": {"coordination": 6.7, "bond_A": 2.402, "bader_charge_e": 2.14}, "Hf": {"coordination": 6.5, "bond_A": 2.129, "bader_charge_e": 2.72}, "O": {"coordination": 3.2, "bond_A": 2.14, "bader_charge_e": -1.37}}, "mean_anion_shifts_from_fluorite_A": {"tetragonal_along_a": 0.294, "polar_along_c": 0.236, "antipolar_along_c": 0.24}, "rms_shift_from_the_pure_phase_A": 0.27}, "r²SCAN": {"a_b_c_A": [5.299, 5.12, 5.13]}, "PBEsol": {"a_b_c_A": [5.275, 5.106, 5.111]}, "LDA": {"a_b_c_A": [5.227, 5.066, 5.066]}, "gap_eV": {"r²SCAN+rVV10": 4.19, "r²SCAN": 4.23, "PBEsol": 3.76, "LDA": 3.73, "HSE06": 5.34}, "lowest_sites_found": [{"what": "anion vacancy", "bonded_sites": ["Hf", "Hf", "La"], "nearest_dopant_A": 2.1, "nearest_vacancy_A": 3.0}, {"what": "anion vacancy", "bonded_sites": ["Hf", "Hf", "Hf"], "nearest_dopant_A": 3.7, "nearest_vacancy_A": 3.0}]}, "monoclinic (P2₁/c)": {"search": "PET-MAD relaxed 171 starts, of which 168 kept this phase, and r²SCAN+rVV10 refined 8.", "r²SCAN+rVV10": {"a_b_c_A": [5.345, 5.172, 5.185], "angles_deg": [90.0, 90.0, 97.6], "volume_per_cation_site_A3": 35.53, "by_element": {"La": {"coordination": 6.3, "bond_A": 2.404, "bader_charge_e": 2.14}, "Hf": {"coordination": 6.4, "bond_A": 2.119, "bader_charge_e": 2.71}, "O": {"coordination": 3.2, "bond_A": 2.133, "bader_charge_e": -1.36}}}, "r²SCAN": {"a_b_c_A": [5.367, 5.189, 5.196], "angles_deg": [90.0, 90.0, 97.7]}, "PBEsol": {"a_b_c_A": [5.338, 5.173, 5.191], "angles_deg": [90.0, 90.0, 98.1]}, "LDA": {"a_b_c_A": [5.283, 5.129, 5.15], "angles_deg": [90.0, 90.0, 98.1]}, "gap_eV": {"r²SCAN+rVV10": 3.95, "r²SCAN": 3.98, "PBEsol": 3.44, "LDA": 3.35, "HSE06": 5.04}, "last_filled_and_first_empty_levels'_shifts_from_the_polar_phase_eV": {"HSE06": [0.03, -0.26]}, "lowest_sites_found": [{"what": "anion vacancy", "bonded_sites": ["Hf", "Hf", "Hf"], "nearest_dopant_A": 4.3, "nearest_vacancy_A": 5.7}, {"what": "anion vacancy", "bonded_sites": ["Hf", "La", "La"], "nearest_dopant_A": 2.0, "nearest_vacancy_A": 5.7}]}, "antipolar orthorhombic (Pbca)": {"search": "PET-MAD relaxed 187 starts, of which 181 kept this phase, and r²SCAN+rVV10 refined 5.", "r²SCAN+rVV10": {"a_b_c_A": [5.299, 5.06, 5.124], "volume_per_cation_site_A3": 34.35, "by_element": {"La": {"coordination": 7.0, "bond_A": 2.434, "bader_charge_e": 2.15}, "Hf": {"coordination": 6.5, "bond_A": 2.125, "bader_charge_e": 2.72}, "O": {"coordination": 3.2, "bond_A": 2.137, "bader_charge_e": -1.37}}}, "r²SCAN": {"a_b_c_A": [5.312, 5.077, 5.138]}, "PBEsol": {"a_b_c_A": [5.292, 5.059, 5.121]}, "LDA": {"a_b_c_A": [5.245, 5.015, 5.078]}, "gap_eV": {"r²SCAN+rVV10": 4.49, "r²SCAN": 4.52, "PBEsol": 3.96, "LDA": 3.91, "HSE06": 5.62}, "last_filled_and_first_empty_levels'_shifts_from_the_polar_phase_eV": {"HSE06": [0.07, 0.35]}, "lowest_sites_found": [{"what": "anion vacancy", "bonded_sites": ["Hf", "Hf", "Hf", "Hf"], "nearest_dopant_A": 4.1, "nearest_vacancy_A": 2.7}, {"what": "anion vacancy", "bonded_sites": ["Hf", "Hf", "Hf", "Hf"], "nearest_dopant_A": 4.1, "nearest_vacancy_A": 2.7}]}, "tetragonal (P4₂/nmc)": {"search": "PET-MAD relaxed 347 starts, of which 185 kept this phase, and r²SCAN+rVV10 refined 16.", "r²SCAN+rVV10": {"a_b_c_A": [5.175, 5.168, 5.118], "volume_per_cation_site_A3": 34.22, "by_element": {"La": {"coordination": 7.3, "bond_A": 2.436, "bader_charge_e": 2.16}, "Hf": {"coordination": 6.6, "bond_A": 2.134, "bader_charge_e": 2.73}, "O": {"coordination": 3.3, "bond_A": 2.149, "bader_charge_e": -1.37}}, "rms_shift_from_the_pure_phase_A": 0.4, "share_of_Hf_and_Zr_with_eight_bonds_of_those_that_vacancies_allow": 0.43}, "PBEsol": {"a_b_c_A": [5.169, 5.157, 5.114]}, "LDA": {"a_b_c_A": [5.129, 5.104, 5.071]}, "gap_eV": {"r²SCAN+rVV10": 4.69, "PBEsol": 4.12, "LDA": 4.04, "HSE06": 5.85}, "last_filled_and_first_empty_levels'_shifts_from_the_polar_phase_eV": {"HSE06": [-0.07, 0.44]}, "lowest_sites_found": [{"what": "anion vacancy", "bonded_sites": ["Hf", "Hf", "Hf", "La"], "nearest_dopant_A": 2.1, "nearest_vacancy_A": 3.3}, {"what": "anion vacancy", "bonded_sites": ["Hf", "Hf", "Hf", "La"], "nearest_dopant_A": 2.1, "nearest_vacancy_A": 3.3}]}, "non-polar orthorhombic (Pbcn)": {"search": "PET-MAD relaxed 403 starts, of which 86 kept this phase, and r²SCAN+rVV10 refined 8.", "not_found": "In r²SCAN+rVV10 it relaxed to a structure nearer to the tetragonal phase. It ended 0.42 Å rms from the pure tetragonal phase, with 6 atoms over 0.7 Å from its sites, and 26% of the way to the antipolar phase. That end lies at -8.8 meV per formula unit from the polar phase."}}, "r²SCAN+rVV10_structure_of_the_polar_phase": {"cell_A": [[10.565, 0.0, 0.0], [0.0, 10.217, 0.0], [0.0, 0.0, 10.23]], "fractional_positions": {"La": "0.0066 0.9909 0.0235; 0.0066 0.0014 0.4936; 0.9972 0.2553 0.2589; 0.0003 0.7528 0.7368", "Hf": "0.9767 0.2394 0.7569; 0.0072 0.5108 0.9978; 0.0156 0.5030 0.5071; 0.9838 0.7328 0.2571; 0.2589 0.0121 0.2503; 0.2348 0.0295 0.7517; 0.2669 0.2386 0.0028; 0.2686 0.2434 0.4971; 0.2338 0.5151 0.2423; 0.2286 0.4897 0.7655; 0.2656 0.7390 0.9837; 0.2645 0.7283 0.4964; 0.5121 0.0057 0.9967; 0.5152 0.0100 0.4924; 0.4861 0.2489 0.2498; 0.4845 0.2444 0.7483; 0.5147 0.5041 0.9976; 0.5179 0.5115 0.4982; 0.4790 0.7434 0.2401; 0.5040 0.7388 0.7565; 0.7285 0.0171 0.2464; 0.7286 0.0127 0.7505; 0.7616 0.2437 0.0029; 0.7595 0.2442 0.5063; 0.7290 0.5132 0.2466; 0.7373 0.5054 0.7504; 0.7653 0.7382 0.9979; 0.7608 0.7368 0.4978", "O": "0.1572 0.1300 0.1284; 0.1512 0.1282 0.3835; 0.1290 0.1509 0.6354; 0.1224 0.1461 0.8752; 0.0664 0.4459 0.1752; 0.1729 0.3988 0.4149; 0.0599 0.4074 0.6910; 0.1777 0.4017 0.9375; 0.1312 0.6725 0.1220; 0.1238 0.6423 0.3773; 0.1567 0.6127 0.6194; 0.1216 0.6279 0.8801; 0.0908 0.9054 0.2604; 0.1931 0.8823 0.6066; 0.1708 0.8847 0.8783; 0.3935 0.1143 0.1249; 0.3793 0.1152 0.3743; 0.3810 0.1069 0.6244; 0.3655 0.1081 0.8767; 0.3135 0.3447 0.1782; 0.4289 0.3485 0.4291; 0.3180 0.3426 0.6752; 0.4264 0.3442 0.9225; 0.3782 0.6108 0.1155; 0.3698 0.6057 0.3670; 0.3998 0.6503 0.6120; 0.3708 0.6051 0.8628; 0.3258 0.8539 0.1438; 0.3914 0.8632 0.4013; 0.4199 0.8495 0.9014; 0.6262 0.1489 0.1233; 0.6127 0.1481 0.3742; 0.6255 0.1407 0.6238; 0.6065 0.1408 0.8740; 0.5586 0.4167 0.1763; 0.6774 0.4120 0.4257; 0.5615 0.4116 0.6748; 0.6733 0.4059 0.9265; 0.6266 0.6489 0.1256; 0.6100 0.6507 0.3753; 0.6405 0.6393 0.6281; 0.6191 0.6399 0.8787; 0.5696 0.9075 0.1703; 0.6703 0.9036 0.4198; 0.5478 0.9046 0.6639; 0.6662 0.9006 0.9168; 0.8616 0.1144 0.1311; 0.8454 0.1114 0.3798; 0.8728 0.1116 0.6365; 0.8522 0.1114 0.8754; 0.8063 0.3583 0.1680; 0.9278 0.3363 0.4645; 0.8062 0.3354 0.6920; 0.9325 0.3373 0.9370; 0.8775 0.6151 0.1208; 0.8681 0.5898 0.3669; 0.8767 0.5939 0.6179; 0.8611 0.5961 0.8772; 0.8342 0.8537 0.1760; 0.9352 0.8011 0.4430; 0.8053 0.8565 0.6576; 0.9055 0.8366 0.9143"}}, "notes_on_the_results": {"doubts": ["The cell that is listed as tetragonal is so only on average. It has distorted with the cell's own period, and only 43% of the Hf and Zr that could have eight bonds keep them. An undistorted tetragonal phase would lie higher.", "In r²SCAN, the tetragonal phase distorted past our own limits for counting it as that phase. It ended 0.42 Å rms from the pure tetragonal phase, with 8 atoms over 0.7 Å from its sites, and 25% of the way to the antipolar phase."]}, "run_times": ["one phase's search with PET-MAD, and its r²SCAN+rVV10 relaxations in our DFT code, 10 runs (94 atoms): 519 to 8,023 s each on 8 vCPUs (AMD EPYC, AMD EPYC 9755, Intel Xeon).", "tighter r²SCAN+rVV10 relaxations of the phases in our DFT code, 4 runs (94 atoms): 72 to 86 s each on 8 vCPUs (AMD EPYC 9755).", "r²SCAN+rVV10 single points in our DFT code, with a search for lower electronic states and Bader charges (94 atoms): 1,970 s on 8 vCPUs (AMD EPYC 9755).", "the phases, bands and saddle relaxed again in r²SCAN, in our DFT code, with steps from PET-MAD (94 atoms): 1,726 s on 8 vCPUs (AMD EPYC 9755).", "tighter r²SCAN relaxations of the phases in our DFT code (94 atoms): 425 s on 8 vCPUs (AMD EPYC 9755).", "r²SCAN single points in our DFT code, with a search for lower electronic states (94 atoms): 624 s on 8 vCPUs (AMD EPYC 9755).", "the phases, bands and saddle relaxed again in PBEsol, in our DFT code, with steps from PET-MAD (94 atoms): 1,504 s on 8 vCPUs (AMD EPYC 9755).", "tighter PBEsol relaxations of the phases in our DFT code (94 atoms): 305 s on 8 vCPUs (AMD EPYC 9755).", "PBEsol single points in our DFT code, with a search for lower electronic states (94 atoms): 252 s on 8 vCPUs (AMD EPYC 9755).", "the phases, bands and saddle relaxed again in LDA, in our DFT code, with steps from PET-MAD (94 atoms): 2,074 s on 8 vCPUs (AMD EPYC 9755).", "tighter LDA relaxations of the phases in our DFT code (94 atoms): 246 s on 8 vCPUs (AMD EPYC 9755).", "LDA single points in our DFT code, with a search for lower electronic states (94 atoms): 162 s on 8 vCPUs (AMD EPYC 9755).", "HSE06 single points in our DFT code, with a search for lower electronic states, 2 runs (94 atoms): 15 to 75 s each on one H100."]}